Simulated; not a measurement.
{"formula": "YPS4", "space_group": "P2_1/c", "property": "effective masses", "method": {"name": "r²SCAN+rVV10 without spin–orbit coupling or phonons, as the bare bands' conductivity masses, averaged over each edge's carriers at 300 K", "program": "The DFT code and BoltzTraP2 26.3.1", "known_error": "In our tests against HSE06 with spin–orbit coupling, r²SCAN's mean masses were 8% off for the electrons of 12 semiconductors and 13% off for the holes of nine, which were mostly too light."}, "notes": ["The layers lie in the bc plane.", "A carrier's mass is the harmonic mean over directions.", "The distance to the next band is the least at one k-point, among the states within 0.1 eV of the edge.", "The remaining notes are on the crystal's structure and ground state.", "The gap in r²SCAN+rVV10 is typically 20 to 30% too narrow, by our tests."], "caution": "The crystal's structure or ground state is in some doubt; see the notes after the results.", "structure": {"cell": {"a": 8.265, "b": 6.468, "c": 12.674, "beta": 122.96}, "sites": [["Y", "4e", 0.063, 0.1798, 0.1662], ["P", "4e", 0.205, 0.2274, 0.4668], ["S", "4e", 0.0811, 0.7388, 0.5903], ["S", "4e", 0.2391, 0.5425, 0.8949], ["S", "4e", 0.2568, 0.0507, 0.8727], ["S", "4e", 0.3775, 0.2474, 0.6541]], "relaxed_in": "r²SCAN+rVV10", "starting_structure": "a calculated one from the Open Quantum Materials Database"}, "values": {"electron_mass_mₑ": 1.5, "electron_masses_by_direction_mₑ": {"along b": 1.2, "at 14° from the normal to the ab plane": 1.2, "at 14° from a": 2.4}, "electron_mass_within_layers_mₑ": 1.2, "electron_density_of_states_mass_mₑ": 1.4, "effective_density_of_conduction_states_at_300_K_per_cm3": 4.1e+19, "conduction_bottom_at": "Γ", "distance_to_the_next_conduction_band_eV": 0.15, "hole_mass_mₑ": 1.7, "hole_masses_by_direction_mₑ": {"along b": 1.1, "at 13° from the normal to the ab plane": 1.3, "at 13° from a": 8.0}, "hole_mass_within_layers_mₑ": 1.2, "hole_density_of_states_mass_mₑ": 2.4, "effective_density_of_valence_states_at_300_K_per_cm3": 9.6e+19, "valence_top_at": "Γ", "distance_to_the_next_valence_band_eV": 0.03}, "ground_state": {"method": "r²SCAN+rVV10", "program": "dft", "energy_above_hull_meV_per_atom": 11, "magnetic_order": "none"}, "notes_on_the_results": {"notes": ["The remaining notes are on the crystal's structure and ground state.", "The crystal lies 11 meV per atom above another structure of this formula, a measured one (COD 1536859) in space group I4_1/acd."]}, "run_times": {"this_property": ["r²SCAN+rVV10 single point with band energies, 6 runs (24 atoms, 18 k-points): from 14 s (bands at 33 k-points) to 43 s (bands at 320 k-points) on 16 vCPUs (AMD EPYC), summing to 2.7 min.", "BoltzTraP2, band interpolation and Boltzmann transport (24 atoms, 9 bands, 496 irreducible k-points): 13 s on 4 vCPUs (AMD EPYC).", "Together these used 45 vCPU-minutes."]}}